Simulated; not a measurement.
{"formula": "Li2ScInO4", "space_group": "P2/m", "property": "spin–orbit splittings at the band edges", "method": {"name": "r²SCAN with spin–orbit coupling", "program": "dft", "known_error": "In our tests on 11 semiconductors with no atom heavier than tellurium, r²SCAN's split-off energies were typically 5% under the measured ones (in Carrier and Wei, arXiv:cond-mat/0403409), while its gaps are usually too narrow, and its spin splittings have had only one test against measurement (Sakano et al., arXiv:1205.3005)."}, "notes": ["The bands, and so the gap, were made self-consistent with spin–orbit coupling, with no atom moved.", "The crystal has an inversion, which with time reversal keeps every level twofold, so no band's spins are split.", "Coordinates of k are in the reciprocal axes of the conventional cell.", "The remaining notes are on the crystal's structure and ground state.", "The gap in r²SCAN is typically 20 to 30% too narrow, by our tests."], "structure": {"cell": {"a": 5.277, "b": 3.136, "c": 5.416, "beta": 110.11}, "sites": [["Li", "1a", 0, 0, 0], ["Li", "1f", 0, 0.5, 0.5], ["Sc", "1e", 0.5, 0.5, 0], ["In", "1g", 0.5, 0, 0.5], ["O", "2m", 0.2666, 0, 0.7655], ["O", "2n", 0.262, 0.5, 0.2486]], "relaxed_in": "r²SCAN", "starting_structure": "a calculated one from the Alexandria database"}, "values": {"r²SCAN_gap_without_the_coupling_eV": 4.08, "r²SCAN_gap_with_the_coupling_eV": 4.08, "valence_top_at": "zone-boundary point k = (0, 0, 0.5)", "conduction_bottom_at": "Γ", "valence_spin_splitting_meV": 0, "valence_spin_splitting_coefficient_α_eV_Å": 0, "conduction_spin_splitting_meV": 0, "conduction_spin_splitting_coefficient_α_eV_Å": 0}, "ground_state": {"method": "r²SCAN", "program": "dft", "energy_above_hull_meV_per_atom": 54, "magnetic_order": "none"}, "notes_on_the_results": {"notes": ["Without the coupling, neither edge is a threefold level that lies clear of the other bands, so no split-off energy is given."]}, "run_times": {"this_property": ["r²SCAN+SOC single point with band energies (8 atoms, 120 k-points, with a search for the band edges over many further k-points): 6 s on 16 vCPUs (Intel Xeon)."]}}